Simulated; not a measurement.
{"formula": "BiZnF5", "space_group": "C2/c", "property": "Seebeck coefficient against doping and temperature", "of": {"carriers": "holes"}, "method": {"name": "Boltzmann equation at a constant relaxation time, on r²SCAN's bands with spin–orbit coupling", "program": "The DFT code and BoltzTraP2 26.3.1", "known_error": "In our only tests with gaps over 1 eV in r²SCAN, on three oxides and TiCoSb, whose gaps reach 2.2 eV, it fell short of all 14 measured coefficients, typically by a third."}, "notes": ["BoltzTraP2 interpolated the bands from 576 k-points that symmetry leaves distinct, and misses further points near the edges by about 1 meV.", "Each mass is that of one parabolic band with as many holes and the same conductivity or Seebeck coefficient.", "While one sign of carrier conducts, the coefficient depends on how the relaxation time changes with energy, and not on its length. The second set of values has scattering in proportion to the density of states, which in doped crystals missed measurements by more, nearly always falling short, and sometimes had the wrong sign.", "The highest power factor is sought among the dopings of 10¹⁷ to 10²¹ per cm³ that give the coefficient the carriers' own sign, and leave the Fermi level within 0.5 eV of the gap.", "Doping only moves the Fermi level in the static crystal's bands, which is crude at 10²¹ per cm³. Phonon drag and polarons are left out, and whether the crystal can be so doped or so heated isn't calculated.", "The remaining notes are on the crystal's structure and ground state.", "Without spin–orbit coupling, the gap in r²SCAN of a compound of Pb, Bi or Po can be far wider than the real one, as it is in PbTe and Bi₂Te₃.", "With spin–orbit coupling a gap in r²SCAN is usually too narrow, so it needn't be nearer the real one than the gap without."], "caution": "Some of these results are doubtful; see the notes after them.", "values": {"net_doping_per_cm3": [1e+18, 1e+19, 1e+20, 1e+21], "seebeck_coefficient_microvolt_per_K": {"300 K": [679, 481, 284, 104], "600 K": [746, 548, 350, 154], "900 K": [775, 577, 378, 179]}, "seebeck_coefficient_with_scattering_by_density_of_states_microvolt_per_K": {"300 K": [650, 452, 259, 90], "600 K": [730, 532, 335, 146], "900 K": [767, 569, 371, 175]}, "seebeck_coefficient_by_axis_microvolt_per_K": {"best conducting": {"300 K": [681, 482, 286, 104], "600 K": [746, 547, 349, 152], "900 K": [773, 575, 376, 176]}, "second": {"300 K": [670, 472, 275, 92], "600 K": [737, 539, 341, 148], "900 K": [772, 573, 375, 178]}, "third": {"300 K": [708, 510, 320, 167], "600 K": [814, 616, 418, 216], "900 K": [836, 637, 438, 232]}}, "conductivity_over_relaxation_time_1e18_per_ohm_m_s": {"300 K": [0.022, 0.22, 2.2, 22], "600 K": [0.021, 0.21, 2.1, 21], "900 K": [0.02, 0.2, 2.0, 19]}, "conductivity_over_relaxation_time_by_axis_1e18_per_ohm_m_s": {"best conducting": {"300 K": [0.055, 0.55, 5.4, 53], "600 K": [0.052, 0.52, 5.2, 51], "900 K": [0.049, 0.49, 4.9, 47]}, "second": {"300 K": [0.011, 0.11, 1.1, 10], "600 K": [0.01, 0.1, 1.0, 9.3], "900 K": [0.0092, 0.092, 0.91, 8.6]}, "third": {"300 K": [0.0012, 0.012, 0.12, 1.6], "600 K": [0.0018, 0.018, 0.19, 2.3], "900 K": [0.0023, 0.023, 0.24, 2.7]}}, "fermi_level_below_the_valence_band_top_eV": {"300 K": [-0.14, -0.08, -0.02, 0.07], "600 K": [-0.33, -0.22, -0.09, 0.06], "900 K": [-0.54, -0.36, -0.18, 0.02]}, "conductivity_mass_in_electron_masses": {"300 K": [1.3, 1.3, 1.3, 1.3], "600 K": [1.3, 1.3, 1.3, 1.4], "900 K": [1.4, 1.4, 1.4, 1.5]}, "seebeck_mass_in_electron_masses": {"300 K": [4.2, 4.2, 4.2, 3.8], "600 K": [3.5, 3.5, 3.5, 3.2], "900 K": [3.0, 3.0, 2.9, 2.7]}, "highest_power_factor_over_relaxation_time_1e10_W_per_m_K2_s": {"300 K": 26, "600 K": 50, "900 K": 62}, "doping_at_that_power_factor_per_cm3": {"300 K": 5e+20, "600 K": 8e+20, "900 K": 1e+21}, "seebeck_coefficient_at_that_power_factor_microvolt_per_K": {"300 K": 156, "600 K": 173, "900 K": 182}, "gap_of_these_bands_eV": 3.88}, "structure": {"cell": {"a": 9.16, "b": 6.74, "c": 7.724, "beta": 114.88}, "sites": [["Bi", "4e", 0, 0.4465, 0.25], ["Zn", "4a", 0, 0, 0], ["F", "4e", 0, 0.0918, 0.25], ["F", "8f", 0.0033, 0.3071, 0.9582], ["F", "8f", 0.2357, 0.0091, 0.6194]], "relaxed_in": "r²SCAN", "starting_structure": "a calculated one from the Alexandria database"}, "ground_state": {"method": "r²SCAN", "program": "dft", "energy_above_hull_meV_per_atom": 61, "magnetic_order": "none"}, "notes_on_the_results": {"notes": ["The bands have a gap of 3.88 eV, against a gap of 4.47 eV without spin–orbit coupling.", "Within 0.3 eV of their top, the valence bands have maxima at the zone-boundary point k = (0.5, 0.5, 0) (2 valleys). Here k is in the reciprocal axes of the conventional cell. Valleys with a barrier of under 15 meV between them count as one.", "The values without an axis are for grains of all orientations side by side. In so low a symmetry the axes are the conductivity's principal ones, which are found anew at each doping and temperature. It can conduct under 5% as well along the third as it does at best, so the coefficient there is of little use.", "The remaining notes are on the crystal's structure and ground state.", "Learned potentials relaxed some other structures of this formula and put them higher, and DFT didn't calculate them, so one may still be lower."]}, "run_times": {"this_property": ["r²SCAN+SOC single point with band energies, 3 runs (14 atoms, 48 k-points): from 14 s (bands at 57 k-points) to 53 s (bands at 263 k-points) on 16 vCPUs (AMD EPYC), summing to 1.9 min.", "BoltzTraP2, band interpolation and Boltzmann transport (14 atoms, 5 bands, 576 irreducible k-points): 6 s on 4 vCPUs (AMD EPYC).", "BoltzTraP2, band interpolation and search for valleys (14 atoms, 5 bands, 576 irreducible k-points): 5 s on 4 vCPUs (AMD EPYC).", "Together these used 32 vCPU-minutes."]}}